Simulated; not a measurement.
{"formula": "C22H24La2O16", "space_group": "P-1", "property": "band gap under pressure", "method": {"name": "r²SCAN+rVV10, from cells of slightly less and more volume with the shape and atoms relaxed, at 0 K", "program": "dft", "known_error": "In our tests of r²SCAN on nine mostly stiff crystals without moments, the gap's dE/d ln V was on average 1.0 eV from the measured one and its dE/dP 7 meV per GPa, though a soft crystal's error per GPa can be many times that."}, "notes": ["Its molecules, chains or layers are only weakly bound to one another, so the modulus, and any slope per GPa, is rough.", "The remaining notes are on the crystal's structure and ground state.", "The gap in r²SCAN+rVV10 is typically 20 to 30% too narrow, by our tests."], "caution": "Some of these results are doubtful; see the notes after them.", "values": {"gap_slope_with_pressure_meV_per_GPa": -171, "gap_slope_with_log_volume_eV": 2.68, "least_direct_gap_slope_with_log_volume_eV": null, "hydrostatic_bulk_modulus_GPa": 15.6}, "structure": {"cell": {"a": 7.028, "b": 9.909, "c": 10.707, "alpha": 97.8, "beta": 109.84, "gamma": 104.6}, "sites": [["La", "2i", 0.253, 0.4086, 0.0725], ["H", "2i", 0.0454, 0.6688, 0.6978], ["H", "2i", 0.0317, 0.8651, 0.292], ["H", "2i", 0.1045, 0.396, 0.567], ["H", "2i", 0.1402, 0.5835, 0.4352], ["H", "2i", 0.1103, 0.8649, 1.0075], ["H", "2i", 0.2424, 0.1161, 0.9166], ["H", "2i", 0.2215, 0.7738, 0.1053], ["H", "2i", 0.1868, 0.8315, 0.5273], ["H", "2i", 0.2928, 0.655, 0.6958], ["H", "2i", 0.3614, 0.3176, 0.4445], ["H", "2i", 0.4301, 0.2353, 0.9018], ["H", "2i", 0.4166, 0.0411, 0.7209], ["C", "2i", 0.0157, 0.4726, 0.565], ["C", "2i", 0.1025, 0.1237, 0.216], ["C", "2i", 0.1383, 0.5959, 0.6953], ["C", "2i", 0.1354, 0.9564, 0.3774], ["C", "2i", 0.1765, 0.5377, 0.8212], ["C", "2i", 0.1865, 0.0935, 0.3537], ["C", "2i", 0.2224, 0.9381, 0.5091], ["C", "2i", 0.3202, 0.2111, 0.4624], ["C", "2i", 0.3524, 0.056, 0.6182], ["C", "2i", 0.3993, 0.1936, 0.595], ["C", "2i", 0.4706, 0.6756, 0.2927], ["O", "2i", 0.0769, 0.9513, 0.8731], ["O", "2i", 0.0374, 0.5146, 0.8733], ["O", "2i", 0.0899, 0.7969, 0.065], ["O", "2i", 0.2218, 0.2336, 0.1996], ["O", "2i", 0.3452, 0.2144, 0.9571], ["O", "2i", 0.3456, 0.5058, 0.873], ["O", "2i", 0.4013, 0.6876, 0.1682], ["O", "2i", 0.4324, 0.5544, 0.3188]], "relaxed_in": "r²SCAN+rVV10", "starting_structure": "a measured one from the Crystallography Open Database"}, "ground_state": {"method": "r²SCAN+rVV10", "program": "dft", "energy_above_hull_meV_per_atom": 113, "band_gap_eV": 3.79, "magnetic_order": "none"}, "notes_on_the_results": {"notes": ["With 2% less and more volume (steps of 0.02 in ln V), and the shape and atoms relaxed, the pressure changes by +0.30 and −0.33 GPa, which is a bulk modulus of 15.6 GPa. Each 1% of volume changes a by 0.27%, b by 0.84% and c by −0.01%, and the angles too.", "The r²SCAN+rVV10 gap changes by −55 meV when squeezed and by +52 meV when stretched, so dE/d ln V is 2.68 eV and dE/dP is −171.2 meV per GPa.", "The least direct gap changes by −22 meV when squeezed and by +3 meV when stretched. Those make no single slope. The squeezed side alone gives a dE/d ln V of 1.11 eV and the stretched side 0.17, and neither counts as a result.", "The remaining notes are on the crystal's structure and ground state.", "The crystal's relaxation moved far from the starting structure."]}, "run_times": {"this_property": ["r²SCAN+rVV10 relaxation in a fixed cell, 11 runs (64 atoms, 72 k-points): from 55 s (5 steps) to 2.5 min (9 steps) on 16 vCPUs, summing to 18 min.", "r²SCAN+rVV10 single point with band energies, 3 runs (64 atoms, 18 k-points): from 15 s (bands at 37 k-points) to 26 s (bands at 65 k-points) on 16 vCPUs (AMD EPYC), summing to 66 s.", "Together these used 5.1 vCPU-hours."]}}